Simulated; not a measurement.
{"formula": "MgAu6Ga", "space_group": "P4/mmm", "property": "relaxed structure and formation energy", "method": {"name": "r²SCAN", "program": "dft", "known_error": "On alloys and other crystals with few anions or none in our tests, it missed measured formation enthalpies by 0.05 eV per atom and volumes by 1.5% on average. Its competing phases and elements may have used any of our builds. Put on one zero, their energies agreed within 0.13 meV per atom in nine of ten, but about one magnetic run in fifty ended in another state."}, "notes": ["A learned potential took the relaxation's first steps, and DFT finished it. No distortion of lower symmetry was looked for, except any that an order of spins or orbitals brings, so the crystal may be unstable against one.", "The values with spin–orbit coupling rest on a further run, with no atom moved. All the others leave it out.", "The hull is built from a list of measured and predicted phases of these elements, in the same method. Most of those were relaxed by a learned potential and then loosely by DFT, which in a few left the potential's cell as it was.", "In our tests the cohesive energies of 22 transition metals missed by 0.4 eV per atom on average, and a compound carries its elements' errors in proportion.", "The states at the Fermi level are averaged over about 0.1 eV.", "A label such as Au1 counts that element's sites, in the structure's order.", "The formation energy is relative to hcp Mg, fcc Au and α-Ga.", "Our list of phases has no other structure of this formula, so none was compared."], "values": {"formation_energy_eV_per_atom": -0.203, "energy_above_hull_meV_per_atom": 64, "cohesive_energy_eV_per_atom": 3.34, "band_gap_eV": 0.0, "states_at_fermi_level_per_eV_per_atom": 0.36, "unenhanced_sommerfeld_coefficient_mJ_per_K2_per_mol_of_atoms": 0.84, "density_g_per_cm3": 15.35, "volume_Å3_per_atom": 17.26, "magnetic_order": "none", "formation_energy_with_spin_orbit_eV_per_atom": -0.208, "band_gap_with_spin_orbit_eV": 0.0, "states_at_fermi_level_with_spin_orbit_per_eV_per_atom": 0.36, "dimensions_of_bonding": 3, "is_polar": false, "nearest_neighbours_Å": {"Au–Au": 2.88, "Au–Ga": 2.88, "Mg–Au": 2.88}, "neighbours": {"Mg": "12 Au (4 at 2.88 and 8 at 2.90 Å) [cuboctahedron]", "Au1": "4 Mg at 2.88 Å and 8 Au at 2.90 Å [cuboctahedron]", "Au2": "4 Ga at 2.88 Å and 8 Au at 2.92 Å [cuboctahedron]", "Au3": "8 Au (4 at 2.88, 2 at 2.90 and 2 at 2.92 Å), 2 Mg at 2.90 Å and 2 Ga at 2.92 Å [cuboctahedron]", "Ga": "12 Au (4 at 2.88 and 8 at 2.92 Å) [cuboctahedron]"}, "lowest_mixture_of_other_formulas": [{"formula": "Mg2Au9", "space_group": "C2/m", "share_of_atoms": 0.688, "formation_energy_eV_per_atom": -0.304, "structure_is_by_analogy": true}, {"formula": "Au3Ga2", "space_group": "Pnma", "share_of_atoms": 0.312, "formation_energy_eV_per_atom": -0.187, "structure_is_from": "Alexandria"}], "energy_above_that_mixture_meV_per_atom": 64}, "structure": {"cell": {"a": 4.068, "c": 8.341}, "sites": [["Mg", "1a", 0, 0, 0], ["Au", "1c", 0.5, 0.5, 0], ["Au", "1d", 0.5, 0.5, 0.5], ["Au", "4i", 0, 0.5, 0.2486], ["Ga", "1b", 0, 0, 0.5]], "relaxed_in": "r²SCAN", "before_relaxation": {"source": "a calculated one from the Alexandria database", "space_group": "P4/mmm", "cell": {"a": 4.198, "c": 8.091}, "sites": [["Mg", "1a", 0, 0, 0], ["Au", "1c", 0.5, 0.5, 0], ["Au", "1d", 0.5, 0.5, 0.5], ["Au", "4i", 0, 0.5, 0.2501], ["Ga", "1b", 0, 0, 0.5]]}}, "notes_on_the_results": {"notes": ["No lower state came from starting with parallel spins."]}, "run_times": {"relaxation_and_ground_state": ["The learned potential PET-MAD, first guess at the structure, which DFT may not use (8 atoms): 12 s on 4 vCPUs (AMD EPYC).", "r²SCAN single point, 5 runs (8 atoms): from 7 s (216 k-points, light settings) to 15 s (216 k-points, spin-polarised, light settings) on 4 vCPUs (AMD EPYC), summing to 57 s.", "r²SCAN relaxation (8 atoms, 294 k-points, 7 steps): 23 s on 4 vCPUs (AMD EPYC).", "r²SCAN relaxation (8 atoms, 648 k-points, 9 steps): 19 s on 16 vCPUs (AMD EPYC).", "r²SCAN single point with band energies (8 atoms, 300 k-points, bands at 160 k-points): 22 s on 4 vCPUs (AMD EPYC).", "r²SCAN single point with density of states (8 atoms, 128 k-points, 1,024-point k-mesh for the density of states): 16 s on 4 vCPUs (AMD EPYC).", "r²SCAN+SOC single point with density of states (8 atoms, 128 k-points, 1,024-point k-mesh for the density of states): 18 s on 16 vCPUs (AMD EPYC).", "Together these used 19 vCPU-minutes."]}}